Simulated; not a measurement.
{"formula": "MnO(SO4)", "space_group": "Pnma", "property": "Bader charges", "method": {"name": "r²SCAN+U (U = 1.7 eV on Mn), with Bader's analysis of the density", "program": "our DFT code", "known_error": "In our tests on over 100 crystals, our DFT code's and VASP's mean charges of an element differed by 0.01 e in the median, and by about 0.3 e at most, in perchlorates, where our DFT code's match a calculation with all the electrons."}, "notes": ["Sites are numbered by element in the order of the structure's list, and are given only where an element's atoms differ by 0.05 e or more.", "A Bader charge is not an oxidation state: in a salt it's usually smaller, and in an alloy it also counts how the atoms share the space.", "Our own script averages the atoms' charges, and gives any maximum of the density on a bond between two like atoms of a non-metal or metalloid to those atoms.", "The remaining notes are on the crystal's structure and ground state.", "In our tests on oxides, the gap in r²SCAN with a U missed measured ones by 0.5 eV on average, and was about as often too wide as too narrow.", "r²SCAN+U can choose the wrong magnetic order, or give one to a crystal that really has none."], "caution": "The crystal's structure or ground state is in some doubt; see the notes after the results.", "values": {"mean_charges_e": {"Mn": 2.1, "S": 4.11, "O": -1.24}, "charges_of_unlike_sites_e": {"O1": -1.32, "O2": -1.32, "O3": -0.94, "O4": -1.32}, "mean_basin_volumes_Å3": {"Mn": 6.7, "S": 3.4, "O": 13.2}}, "structure": {"cell": {"a": 6.864, "b": 6.19, "c": 7.143}, "sites": [["Mn", "4c", 0.126, 0.25, 0.245], ["S", "4c", 0.3723, 0.25, 0.6268], ["O", "4c", 0.0554, 0.25, 0.9858], ["O", "4c", 0.196, 0.25, 0.5097], ["O", "4c", 0.3758, 0.25, 0.1827], ["O", "8d", 0.1252, 0.5639, 0.2546]], "relaxed_in": "r²SCAN+U (U = 1.7 eV on Mn)", "starting_structure": "a guess, made by putting other elements into another crystal's structure, and relaxing or resizing it with learned potentials"}, "ground_state": {"method": "r²SCAN+U", "program": "our DFT code", "energy_above_hull_meV_per_atom": 118, "magnetic_order": "antiferromagnetic"}, "notes_on_the_results": {"notes": ["The remaining notes are on the crystal's structure and ground state.", "Another structure of this formula, one from the Materials Project in space group P-1, lies 23 meV per atom below the crystal.", "Another structure of this formula, one from the Materials Project in space group C2/c, lies 13 meV per atom below the crystal.", "In rougher runs, whose k-points may differ, another magnetic order lies only 2.7 meV per Mn above the one that is given, and has a gap in r²SCAN+U that is about 0.3 eV narrower."]}, "run_times": {"this_property": ["Our DFT code, r²SCAN+U single point with Bader charges (56 atoms, 64 k-points, spin-polarised): 98 s on 16 vCPUs (AMD EPYC)."]}}